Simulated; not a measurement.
{"material": "amorphous Si₀.₇Ga₀.₃O₁.₁₃N₀.₄₈ on GaN", "family": "amorphous insulators on GaN and silicon carbide", "design": {"channel": "GaN", "host": "Si", "guest": "Ga", "share": 0.3, "nitrogen": 0.3}, "what": "one periodic stack of amorphous Si₀.₇Ga₀.₃O₁.₁₃N₀.₄₈ and GaN(0001), with two interfaces", "formula": "Ga135H18N147O61Si35", "method": "Quenched from the melt with the learned potential PET-MAD, and partly relaxed in r²SCAN with the channel's inner planes held. The barriers use this stack's line-up, HSE06 edges for the channel, and dielectric-dependent PBE0 edges for the vibrating glass. The channel is two mirrored halves, whose backs are capped with hydrogen and face each other across a gap.", "check_against_measurements": {"summary": "Barriers for holes were compared with 18 photoemission values from three groups, mostly of simple oxides on GaN. A change of insulator within one group's values was 0.63 eV off, against 1.03 eV for predicting no change, but among the metal oxides alone it was hardly better than predicting no change. Barriers for electrons failed the same check (1.6 eV off, no better than no change), and oxynitrides, the interface's own dipole and the other properties are unchecked.", "properties": {"barrier for holes": {"bar": "missed, with an error in a change of 0.63 eV, where 0.5 was allowed and predicting no change gives 1.03", "least_change_taken_as_resolved": "0.65 eV"}}, "failed": {"barrier for electrons": "an error in a change of 1.63 eV, against a bar of 0.50 and 1.60 for predicting no change"}}, "known_limit": "Against 12 measured cases on GaN and SiC, ten of this method's conduction edges were within about 0.8 eV, as often high as low. MgO's was about 3 eV too low, and that of an oxide of Al and Ti 1.5 eV too high. So a change in the barrier for electrons between insulators was no better than predicting none.", "caveats": ["By our own rule, a cell is partly crystallised if its cations' strongest Bragg peak is over half a perfect crystal's. Glassy ones have 0.15 to 0.4 of it, and some lie between.", "The hybrid's gaps of these glasses can miss those of real films by about 2 eV either way. Silica's is 9.9 eV against a measured 8.9 (Afanas'ev and Stesmans, 2000), and MgO's barriers on GaN are 2.3 eV for holes and 0.1 for electrons, against a measured 1.2 and 2.8 (Supardan and colleagues, 2019)."], "against_photoemission": "This very pair wasn't compared. In the check's SiO₂ on GaN, the barrier for holes is within 0.1 eV of the median of 2 series of measurements (whose values span 1.2 eV). Nitrogen moves the valence edge, and this design may miss by another amount.", "quench_ps": 13.8, "partly_crystallised": false, "strongest_bragg_peak_of_the_cations": 0.168, "barriers_ev": {"electrons": 2.089, "holes": 0.75}, "r2scan_gap_at_one_k_point_ev": 1.43, "largest_force_left_ev_angstrom": 0.068, "structure_from_learned_potential": {"lattice_angstrom": [[9.567, 5.524, 0.0], [-9.567, 5.524, 0.0], [0.0, 0.0, 47.17]], "sites_fractional": [["Ga", 0.9984, 0.494, 0.5974], ["Ga", 0.1649, 0.8339, 0.5953], ["Ga", 0.9995, 0.9991, 0.5922], ["Ga", 0.1549, 0.3277, 0.5982], ["Ga", 0.3301, 0.6631, 0.5899], ["Ga", 0.3279, 0.1675, 0.5929], ["Ga", 0.4981, 0.4986, 0.5956], ["Ga", 0.6694, 0.829, 0.593], ["Ga", 0.5005, 0.9966, 0.5928], ["Ga", 0.6615, 0.3304, 0.5937], ["Ga", 0.8353, 0.6669, 0.5941], ["Ga", 0.8282, 0.1611, 0.5964], ["N", 0.163, 0.6626, 0.5818], ["N", 0.3351, 0.0015, 0.5812], ["N", 0.1625, 0.1689, 0.5804], ["N", 0.3267, 0.4936, 0.5827], ["N", 0.4996, 0.8272, 0.5803], ["N", 0.498, 0.3345, 0.5806], ["N", 0.6666, 0.6627, 0.5809], ["N", 0.8313, 0.9986, 0.5803], ["N", 0.6645, 0.1653, 0.5811], ["N", 0.8333, 0.4981, 0.5823], ["N", 0.9993, 0.8312, 0.5802], ["N", 0.9928, 0.3281, 0.5817], ["Ga", 0.1645, 0.6658, 0.5397], ["Ga", 0.3333, 0.0003, 0.5397], ["Ga", 0.166, 0.1677, 0.5395], ["Ga", 0.3319, 0.4971, 0.54], ["Ga", 0.5007, 0.833, 0.5386], ["Ga", 0.5, 0.3337, 0.5395], ["Ga", 0.6669, 0.6659, 0.5396], ["Ga", 0.8336, 0.0009, 0.5393], ["Ga", 0.6675, 0.1671, 0.5397], ["Ga", 0.834, 0.4999, 0.5403], ["Ga", 0.9999, 0.833, 0.5393], ["Ga", 0.9992, 0.3325, 0.5406], ["N", 0.0, 0.5, 0.5262], ["N", 0.1667, 0.8333, 0.5262], ["N", 0.0, 0.0, 0.5262], ["N", 0.1667, 0.3333, 0.5262], ["N", 0.3333, 0.6667, 0.5262], ["N", 0.3333, 0.1667, 0.5262], ["N", 0.5, 0.5, 0.5262], ["N", 0.6667, 0.8333, 0.5262], ["N", 0.5, 0.0, 0.5262], ["N", 0.6667, 0.3333, 0.5262], ["N", 0.8333, 0.6667, 0.5262], ["N", 0.8333, 0.1667, 0.5262], ["Ga", 0.0, 0.5, 0.4847], ["Ga", 0.1667, 0.8333, 0.4847], ["Ga", 0.0, 0.0, 0.4847], ["Ga", 0.1667, 0.3333, 0.4847], ["Ga", 0.3333, 0.6667, 0.4847], ["Ga", 0.3333, 0.1667, 0.4847], ["Ga", 0.5, 0.5, 0.4847], ["Ga", 0.6667, 0.8333, 0.4847], ["Ga", 0.5, 0.0, 0.4847], ["Ga", 0.6667, 0.3333, 0.4847], ["Ga", 0.8333, 0.6667, 0.4847], ["Ga", 0.8333, 0.1667, 0.4847], ["N", 0.1667, 0.6667, 0.4711], ["N", 0.3333, 1.0, 0.4711], ["N", 0.1667, 0.1667, 0.4711], ["N", 0.3333, 0.5, 0.4711], ["N", 0.5, 0.8333, 0.4711], ["N", 0.5, 0.3333, 0.4711], ["N", 0.6667, 0.6667, 0.4711], ["N", 0.8333, 1.0, 0.4711], ["N", 0.6667, 0.1667, 0.4711], ["N", 0.8333, 0.5, 0.4711], ["N", 0.0, 0.8333, 0.4711], ["N", 1.0, 0.3333, 0.4711], ["Ga", 0.1667, 0.6667, 0.4296], ["Ga", 0.3333, 1.0, 0.4296], ["Ga", 0.1667, 0.1667, 0.4296], ["Ga", 0.3333, 0.5, 0.4296], ["Ga", 0.5, 0.8333, 0.4296], ["Ga", 0.5, 0.3333, 0.4296], ["Ga", 0.6667, 0.6667, 0.4296], ["Ga", 0.8333, 1.0, 0.4296], ["Ga", 0.6667, 0.1667, 0.4296], ["Ga", 0.8333, 0.5, 0.4296], ["Ga", 0.0, 0.8333, 0.4296], ["Ga", 1.0, 0.3333, 0.4296], ["N", 0.0, 0.5, 0.4161], ["N", 0.1667, 0.8333, 0.4161], ["N", 0.0, 0.0, 0.4161], ["N", 0.1667, 0.3333, 0.4161], ["N", 0.3333, 0.6667, 0.4161], ["N", 0.3333, 0.1667, 0.4161], ["N", 0.5, 0.5, 0.4161], ["N", 0.6667, 0.8333, 0.4161], ["N", 0.5, 0.0, 0.4161], ["N", 0.6667, 0.3333, 0.4161], ["N", 0.8333, 0.6667, 0.4161], ["N", 0.8333, 0.1667, 0.4161], ["Ga", 0.0, 0.5, 0.3746], ["Ga", 0.1667, 0.8333, 0.3746], ["Ga", 0.0, 0.0, 0.3746], ["Ga", 0.1667, 0.3333, 0.3746], ["Ga", 0.3333, 0.6667, 0.3746], ["Ga", 0.3333, 0.1667, 0.3746], ["Ga", 0.5, 0.5, 0.3746], ["Ga", 0.6667, 0.8333, 0.3746], ["Ga", 0.5, 0.0, 0.3746], ["Ga", 0.6667, 0.3333, 0.3746], ["Ga", 0.8333, 0.6667, 0.3746], ["Ga", 0.8333, 0.1667, 0.3746], ["N", 0.1667, 0.6667, 0.361], ["N", 0.3333, 1.0, 0.361], ["N", 0.1667, 0.1667, 0.361], ["N", 0.3333, 0.5, 0.361], ["N", 0.5, 0.8333, 0.361], ["N", 0.5, 0.3333, 0.361], ["N", 0.6667, 0.6667, 0.361], ["N", 0.8333, 1.0, 0.361], ["N", 0.6667, 0.1667, 0.361], ["N", 0.8333, 0.5, 0.361], ["N", 0.0, 0.8333, 0.361], ["N", 1.0, 0.3333, 0.361], ["H", 0.3333, 1.0, 0.3394], ["H", 0.1667, 0.1667, 0.3394], ["H", 0.3333, 0.5, 0.3394], ["H", 0.5, 0.8333, 0.3394], ["H", 0.6667, 0.6667, 0.3394], ["H", 0.6667, 0.1667, 0.3394], ["H", 0.8333, 0.5, 0.3394], ["H", 0.0, 0.8333, 0.3394], ["H", 1.0, 0.3333, 0.3394], ["Ga", 0.0121, 0.5199, 0.9989], ["Ga", 0.1802, 0.8464, 0.0027], ["Ga", 0.0143, 0.0047, 0.9979], ["Ga", 0.1727, 0.3382, 0.0049], ["Ga", 0.3474, 0.6793, 0.9999], ["Ga", 0.344, 0.1772, 0.0014], ["Ga", 0.5067, 0.5078, 0.9989], ["Ga", 0.6742, 0.8408, 0.0071], ["Ga", 0.5066, 0.0057, 0.9975], ["Ga", 0.6782, 0.3403, 0.9956], ["Ga", 0.8427, 0.6753, 0.0004], ["Ga", 0.8467, 0.1736, 0.9991], ["N", 0.1808, 0.6787, 0.014], ["N", 0.3461, 0.0099, 0.0143], ["N", 0.1736, 0.1706, 0.0153], ["N", 0.3418, 0.5085, 0.0141], ["N", 0.5103, 0.8449, 0.0149], ["N", 0.5137, 0.3442, 0.013], ["N", 0.6732, 0.6722, 0.0131], ["N", 0.8455, 0.0046, 0.0133], ["N", 0.676, 0.1717, 0.0107], ["N", 0.8387, 0.5054, 0.0126], ["N", 0.0098, 0.8409, 0.0146], ["N", 0.0058, 0.3471, 0.0133], ["Ga", 0.168, 0.6675, 0.0552], ["Ga", 0.3354, 0.0015, 0.0554], ["Ga", 0.1674, 0.1659, 0.0558], ["Ga", 0.3354, 0.5018, 0.0554], ["Ga", 0.4995, 0.8349, 0.056], ["Ga", 0.5027, 0.3349, 0.0543], ["Ga", 0.6671, 0.6653, 0.0556], ["Ga", 0.8371, 0.0025, 0.0555], ["Ga", 0.6674, 0.1676, 0.0535], ["Ga", 0.8333, 0.4994, 0.0542], ["Ga", 0.0012, 0.8349, 0.0554], ["Ga", 0.9999, 0.3357, 0.055], ["N", 0.0, 0.5, 0.0686], ["N", 0.1667, 0.8333, 0.0686], ["N", 0.0, 0.0, 0.0686], ["N", 0.1667, 0.3333, 0.0686], ["N", 0.3333, 0.6667, 0.0686], ["N", 0.3333, 0.1667, 0.0686], ["N", 0.5, 0.5, 0.0686], ["N", 0.6667, 0.8333, 0.0686], ["N", 0.5, 0.0, 0.0686], ["N", 0.6667, 0.3333, 0.0686], ["N", 0.8333, 0.6667, 0.0686], ["N", 0.8333, 0.1667, 0.0686], ["Ga", 0.0, 0.5, 0.1101], ["Ga", 0.1667, 0.8333, 0.1101], ["Ga", 0.0, 0.0, 0.1101], ["Ga", 0.1667, 0.3333, 0.1101], ["Ga", 0.3333, 0.6667, 0.1101], ["Ga", 0.3333, 0.1667, 0.1101], ["Ga", 0.5, 0.5, 0.1101], ["Ga", 0.6667, 0.8333, 0.1101], ["Ga", 0.5, 0.0, 0.1101], ["Ga", 0.6667, 0.3333, 0.1101], ["Ga", 0.8333, 0.6667, 0.1101], ["Ga", 0.8333, 0.1667, 0.1101], ["N", 0.1667, 0.6667, 0.1237], ["N", 0.3333, 1.0, 0.1237], ["N", 0.1667, 0.1667, 0.1237], ["N", 0.3333, 0.5, 0.1237], ["N", 0.5, 0.8333, 0.1237], ["N", 0.5, 0.3333, 0.1237], ["N", 0.6667, 0.6667, 0.1237], ["N", 0.8333, 1.0, 0.1237], ["N", 0.6667, 0.1667, 0.1237], ["N", 0.8333, 0.5, 0.1237], ["N", 0.0, 0.8333, 0.1237], ["N", 1.0, 0.3333, 0.1237], ["Ga", 0.1667, 0.6667, 0.1652], ["Ga", 0.3333, 1.0, 0.1652], ["Ga", 0.1667, 0.1667, 0.1652], ["Ga", 0.3333, 0.5, 0.1652], ["Ga", 0.5, 0.8333, 0.1652], ["Ga", 0.5, 0.3333, 0.1652], ["Ga", 0.6667, 0.6667, 0.1652], ["Ga", 0.8333, 1.0, 0.1652], ["Ga", 0.6667, 0.1667, 0.1652], ["Ga", 0.8333, 0.5, 0.1652], ["Ga", 0.0, 0.8333, 0.1652], ["Ga", 1.0, 0.3333, 0.1652], ["N", 0.0, 0.5, 0.1787], ["N", 0.1667, 0.8333, 0.1787], ["N", 0.0, 0.0, 0.1787], ["N", 0.1667, 0.3333, 0.1787], ["N", 0.3333, 0.6667, 0.1787], ["N", 0.3333, 0.1667, 0.1787], ["N", 0.5, 0.5, 0.1787], ["N", 0.6667, 0.8333, 0.1787], ["N", 0.5, 0.0, 0.1787], ["N", 0.6667, 0.3333, 0.1787], ["N", 0.8333, 0.6667, 0.1787], ["N", 0.8333, 0.1667, 0.1787], ["Ga", 0.0, 0.5, 0.2202], ["Ga", 0.1667, 0.8333, 0.2202], ["Ga", 0.0, 0.0, 0.2202], ["Ga", 0.1667, 0.3333, 0.2202], ["Ga", 0.3333, 0.6667, 0.2202], ["Ga", 0.3333, 0.1667, 0.2202], ["Ga", 0.5, 0.5, 0.2202], ["Ga", 0.6667, 0.8333, 0.2202], ["Ga", 0.5, 0.0, 0.2202], ["Ga", 0.6667, 0.3333, 0.2202], ["Ga", 0.8333, 0.6667, 0.2202], ["Ga", 0.8333, 0.1667, 0.2202], ["N", 0.1667, 0.6667, 0.2338], ["N", 0.3333, 1.0, 0.2338], ["N", 0.1667, 0.1667, 0.2338], ["N", 0.3333, 0.5, 0.2338], ["N", 0.5, 0.8333, 0.2338], ["N", 0.5, 0.3333, 0.2338], ["N", 0.6667, 0.6667, 0.2338], ["N", 0.8333, 1.0, 0.2338], ["N", 0.6667, 0.1667, 0.2338], ["N", 0.8333, 0.5, 0.2338], ["N", 0.0, 0.8333, 0.2338], ["N", 1.0, 0.3333, 0.2338], ["H", 0.3333, 1.0, 0.2554], ["H", 0.1667, 0.1667, 0.2554], ["H", 0.3333, 0.5, 0.2554], ["H", 0.5, 0.8333, 0.2554], ["H", 0.6667, 0.6667, 0.2554], ["H", 0.6667, 0.1667, 0.2554], ["H", 0.8333, 0.5, 0.2554], ["H", 0.0, 0.8333, 0.2554], ["H", 1.0, 0.3333, 0.2554], ["O", 0.9074, 0.676, 0.7112], ["Si", 0.7682, 0.8427, 0.8132], ["O", 0.6349, 0.4676, 0.8656], ["O", 0.6301, 0.7469, 0.7321], ["Si", 0.2728, 0.0471, 0.6939], ["O", 0.8788, 0.7202, 0.9628], ["O", 0.602, 0.5761, 0.7779], ["N", 0.5955, 0.6718, 0.8892], ["Si", 0.5466, 0.3224, 0.8846], ["N", 0.4865, 0.998, 0.8196], ["O", 0.77, 0.4483, 0.6861], ["Si", 0.971, 0.4017, 0.7685], ["O", 0.429, 0.9367, 0.7371], ["O", 0.7947, 0.9482, 0.8835], ["O", 0.0634, 0.0614, 0.7843], ["Si", 0.0403, 0.1805, 0.95], ["O", 0.3971, 0.5138, 0.7443], ["Si", 0.1002, 0.0928, 0.8178], ["N", 0.9762, 0.4682, 0.6374], ["O", 0.3605, 0.1198, 0.7231], ["N", 0.3904, 0.0601, 0.6696], ["N", 0.2797, 0.9168, 0.8655], ["O", 0.6804, 0.6312, 0.6791], ["N", 0.4868, 0.3659, 0.9131], ["Si", 0.5678, 0.5911, 0.7449], ["Ga", 0.8105, 0.4273, 0.8139], ["N", 0.953, 0.4119, 0.8375], ["Si", 0.3033, 0.6216, 0.6827], ["N", 0.3584, 0.1752, 0.9615], ["Si", 0.3343, 0.8098, 0.8775], ["O", 0.0499, 0.2086, 0.8261], ["Ga", 0.3342, 0.8888, 0.6518], ["O", 0.0096, 0.9946, 0.6311], ["O", 0.0318, 0.5968, 0.9625], ["O", 0.8032, 0.87, 0.7797], ["O", 0.1002, 0.3956, 0.8747], ["O", 0.5948, 0.8649, 0.924], ["Si", 0.6858, 0.6324, 0.8631], ["N", 0.6494, 0.2609, 0.896], ["N", 0.1143, 0.3059, 0.6379], ["O", 0.2465, 0.0462, 0.9129], ["O", 0.9143, 0.2834, 0.6817], ["O", 0.4384, 0.4047, 0.824], ["O", 0.4772, 0.3731, 0.6765], ["O", 0.3103, 0.7091, 0.6553], ["O", 0.1939, 0.4952, 0.9225], ["O", 0.9272, 0.936, 0.8293], ["N", 0.8588, 0.7231, 0.8729], ["O", 0.8855, 0.2638, 0.791], ["Si", 0.7485, 0.5689, 0.7024], ["Ga", 0.565, 0.1499, 0.7958], ["N", 0.2731, 0.1136, 0.8172], ["O", 0.4303, 0.5881, 0.683], ["Ga", 0.788, 0.2994, 0.7037], ["O", 0.2538, 0.6596, 0.8605], ["O", 0.1707, 0.8743, 0.6986], ["Ga", 0.0688, 0.3465, 0.7211], ["N", 0.4857, 0.4812, 0.9582], ["Si", 0.6359, 0.843, 0.8925], ["Si", 0.6133, 0.9899, 0.838], ["Si", 0.0602, 0.7071, 0.7814], ["O", 0.1716, 0.7756, 0.8069], ["O", 0.8962, 0.1597, 0.9628], ["Ga", 0.1516, 0.1635, 0.6498], ["Si", 0.0187, 0.7267, 0.9507], ["Si", 0.9253, 0.6484, 0.8944], ["Ga", 0.7929, 0.2516, 0.8774], ["O", 0.6964, 0.8487, 0.6329], ["O", 0.512, 0.9532, 0.6311], ["O", 0.8463, 0.6719, 0.6346], ["O", 0.1684, 0.8779, 0.9613], ["Si", 0.4948, 0.3234, 0.9474], ["Si", 0.5149, 0.5254, 0.6661], ["Si", 0.4459, 0.8292, 0.9403], ["Si", 0.2125, 0.0419, 0.9466], ["N", 0.6593, 0.3387, 0.9548], ["O", 0.0349, 0.7603, 0.9171], ["Ga", 0.4761, 0.238, 0.6539], ["N", 0.1347, 0.4344, 0.7587], ["O", 0.323, 0.2113, 0.6303], ["Si", 0.089, 0.524, 0.8603], ["Ga", 0.5562, 0.5541, 0.9203], ["N", 0.6126, 0.3084, 0.8174], ["Ga", 0.8264, 0.4931, 0.647], ["N", 0.0651, 0.0449, 0.9578], ["O", 0.5322, 0.8841, 0.8688], ["O", 0.3772, 0.5597, 0.7987], ["N", 0.7708, 0.1435, 0.845], ["N", 0.0119, 0.9286, 0.7344], ["Si", 0.4335, 0.2581, 0.8302], ["Si", 0.3, 0.7796, 0.7395], ["Si", 0.0111, 0.0358, 0.7067], ["O", 0.6403, 0.5127, 0.7284], ["Si", 0.9619, 0.9149, 0.7686], ["O", 0.3486, 0.8069, 0.9115], ["O", 0.9999, 0.1606, 0.7221], ["O", 0.1189, 0.0461, 0.8664], ["Si", 0.306, 0.5478, 0.7674], ["N", 0.8723, 0.9218, 0.686], ["N", 0.6625, 0.675, 0.8285], ["N", 0.1603, 0.1058, 0.6865], ["O", 0.6501, 0.3437, 0.6335], ["O", 0.9036, 0.3558, 0.7358], ["O", 0.5691, 0.1878, 0.7598], ["Si", 0.2648, 0.0548, 0.8784], ["Ga", 0.311, 0.5012, 0.9497], ["Si", 0.924, 0.2488, 0.8251], ["O", 0.6143, 0.9233, 0.6787], ["O", 0.3004, 0.6993, 0.7109], ["O", 0.7797, 0.1162, 0.6343], ["O", 0.3376, 0.7074, 0.765], ["N", 0.3867, 0.6863, 0.9613], ["N", 0.8946, 0.3348, 0.9124], ["Ga", 0.8656, 0.8448, 0.6504], ["O", 0.0594, 0.2189, 0.9166], ["Ga", 0.9343, 0.917, 0.8702], ["O", 0.1528, 0.4664, 0.6853], ["Si", 0.0535, 0.8048, 0.7234], ["Si", 0.4949, 0.103, 0.7313], ["Ga", 0.2913, 0.941, 0.8245], ["Si", 0.0616, 0.3646, 0.9084], ["Si", 0.6572, 0.9684, 0.646], ["O", 0.1709, 0.3283, 0.9655], ["O", 0.4785, 0.9624, 0.9596], ["O", 0.6698, 0.9083, 0.8189], ["Si", 0.7591, 0.363, 0.9236], ["Si", 0.031, 0.3742, 0.6572], ["O", 0.1779, 0.8459, 0.6325], ["N", 0.9451, 0.5275, 0.7839], ["O", 0.0112, 0.5918, 0.8772], ["O", 0.8066, 0.5278, 0.9147], ["Ga", 0.6929, 0.8435, 0.7], ["O", 0.9641, 0.7802, 0.782], ["O", 0.6166, 0.1615, 0.7078], ["N", 0.408, 0.208, 0.8651], ["N", 0.1355, 0.7534, 0.7477], ["Si", 0.5174, 0.5529, 0.8075], ["O", 0.5089, 0.544, 0.6328]]}, "structure_after_r2scan": {"lattice_angstrom": [[9.567, 5.524, 0.0], [-9.567, 5.524, 0.0], [0.0, 0.0, 47.17]], "sites_fractional": [["Ga", 0.9948, 0.4906, 0.5977], ["Ga", 0.1615, 0.8297, 0.5952], ["Ga", 0.9963, 0.995, 0.5924], ["Ga", 0.1505, 0.3235, 0.5984], ["Ga", 0.328, 0.6607, 0.5908], ["Ga", 0.3246, 0.1647, 0.5932], ["Ga", 0.4951, 0.4956, 0.5958], ["Ga", 0.6667, 0.8259, 0.593], ["Ga", 0.4973, 0.9926, 0.5934], ["Ga", 0.6577, 0.3263, 0.5942], ["Ga", 0.8319, 0.6625, 0.5946], ["Ga", 0.8245, 0.1565, 0.5968], ["N", 0.1606, 0.659, 0.5817], ["N", 0.3325, 0.9986, 0.5814], ["N", 0.1592, 0.1653, 0.5804], ["N", 0.3239, 0.4908, 0.5828], ["N", 0.4975, 0.8246, 0.5803], ["N", 0.495, 0.3315, 0.5808], ["N", 0.6639, 0.6594, 0.581], ["N", 0.8291, 0.9956, 0.5803], ["N", 0.6611, 0.1616, 0.5813], ["N", 0.8295, 0.4942, 0.5823], ["N", 0.9958, 0.8272, 0.5802], ["N", 0.9891, 0.3247, 0.5818], ["Ga", 0.1645, 0.6652, 0.5399], ["Ga", 0.3333, 0.0001, 0.5399], ["Ga", 0.1655, 0.1675, 0.5397], ["Ga", 0.3315, 0.497, 0.5403], ["Ga", 0.5004, 0.8327, 0.5389], ["Ga", 0.4998, 0.3336, 0.5398], ["Ga", 0.6667, 0.6655, 0.5398], ["Ga", 0.8334, 0.0008, 0.5395], ["Ga", 0.667, 0.1666, 0.54], ["Ga", 0.8335, 0.4995, 0.5405], ["Ga", 0.9994, 0.8324, 0.5395], ["Ga", 0.9986, 0.3321, 0.5408], ["N", 0.0, 0.5, 0.5262], ["N", 0.1667, 0.8333, 0.5262], ["N", 0.0, 0.0, 0.5262], ["N", 0.1667, 0.3333, 0.5262], ["N", 0.3333, 0.6667, 0.5262], ["N", 0.3333, 0.1667, 0.5262], ["N", 0.5, 0.5, 0.5262], ["N", 0.6667, 0.8333, 0.5262], ["N", 0.5, 0.0, 0.5262], ["N", 0.6667, 0.3333, 0.5262], ["N", 0.8333, 0.6667, 0.5262], ["N", 0.8333, 0.1667, 0.5262], ["Ga", 0.0, 0.5, 0.4847], ["Ga", 0.1667, 0.8333, 0.4847], ["Ga", 0.0, 0.0, 0.4847], ["Ga", 0.1667, 0.3333, 0.4847], ["Ga", 0.3333, 0.6667, 0.4847], ["Ga", 0.3333, 0.1667, 0.4847], ["Ga", 0.5, 0.5, 0.4847], ["Ga", 0.6667, 0.8333, 0.4847], ["Ga", 0.5, 0.0, 0.4847], ["Ga", 0.6667, 0.3333, 0.4847], ["Ga", 0.8333, 0.6667, 0.4847], ["Ga", 0.8333, 0.1667, 0.4847], ["N", 0.1667, 0.6667, 0.4711], ["N", 0.3333, 1.0, 0.4711], ["N", 0.1667, 0.1667, 0.4711], ["N", 0.3333, 0.5, 0.4711], ["N", 0.5, 0.8333, 0.4711], ["N", 0.5, 0.3333, 0.4711], ["N", 0.6667, 0.6667, 0.4711], ["N", 0.8333, 1.0, 0.4711], ["N", 0.6667, 0.1667, 0.4711], ["N", 0.8333, 0.5, 0.4711], ["N", 0.0, 0.8333, 0.4711], ["N", 1.0, 0.3333, 0.4711], ["Ga", 0.1667, 0.6667, 0.4296], ["Ga", 0.3333, 1.0, 0.4296], ["Ga", 0.1667, 0.1667, 0.4296], ["Ga", 0.3333, 0.5, 0.4296], ["Ga", 0.5, 0.8333, 0.4296], ["Ga", 0.5, 0.3333, 0.4296], ["Ga", 0.6667, 0.6667, 0.4296], ["Ga", 0.8333, 1.0, 0.4296], ["Ga", 0.6667, 0.1667, 0.4296], ["Ga", 0.8333, 0.5, 0.4296], ["Ga", 0.0, 0.8333, 0.4296], ["Ga", 1.0, 0.3333, 0.4296], ["N", 0.0, 0.5, 0.4161], ["N", 0.1667, 0.8333, 0.4161], ["N", 0.0, 0.0, 0.4161], ["N", 0.1667, 0.3333, 0.4161], ["N", 0.3333, 0.6667, 0.4161], ["N", 0.3333, 0.1667, 0.4161], ["N", 0.5, 0.5, 0.4161], ["N", 0.6667, 0.8333, 0.4161], ["N", 0.5, 0.0, 0.4161], ["N", 0.6667, 0.3333, 0.4161], ["N", 0.8333, 0.6667, 0.4161], ["N", 0.8333, 0.1667, 0.4161], ["Ga", 0.0, 0.5, 0.3746], ["Ga", 0.1667, 0.8333, 0.3746], ["Ga", 0.0, 0.0, 0.3746], ["Ga", 0.1667, 0.3333, 0.3746], ["Ga", 0.3333, 0.6667, 0.3746], ["Ga", 0.3333, 0.1667, 0.3746], ["Ga", 0.5, 0.5, 0.3746], ["Ga", 0.6667, 0.8333, 0.3746], ["Ga", 0.5, 0.0, 0.3746], ["Ga", 0.6667, 0.3333, 0.3746], ["Ga", 0.8333, 0.6667, 0.3746], ["Ga", 0.8333, 0.1667, 0.3746], ["N", 0.1667, 0.6667, 0.361], ["N", 0.3333, 1.0, 0.361], ["N", 0.1667, 0.1667, 0.361], ["N", 0.3333, 0.5, 0.361], ["N", 0.5, 0.8333, 0.361], ["N", 0.5, 0.3333, 0.361], ["N", 0.6667, 0.6667, 0.361], ["N", 0.8333, 1.0, 0.361], ["N", 0.6667, 0.1667, 0.361], ["N", 0.8333, 0.5, 0.361], ["N", 0.0, 0.8333, 0.361], ["N", 1.0, 0.3333, 0.361], ["H", 0.3333, 1.0, 0.3394], ["H", 0.1667, 0.1667, 0.3394], ["H", 0.3333, 0.5, 0.3394], ["H", 0.5, 0.8333, 0.3394], ["H", 0.6667, 0.6667, 0.3394], ["H", 0.6667, 0.1667, 0.3394], ["H", 0.8333, 0.5, 0.3394], ["H", 0.0, 0.8333, 0.3394], ["H", 1.0, 0.3333, 0.3394], ["Ga", 0.0073, 0.5174, 0.9988], ["Ga", 0.1754, 0.8435, 0.0021], ["Ga", 0.0095, 0.0024, 0.9982], ["Ga", 0.1683, 0.3351, 0.0047], ["Ga", 0.3429, 0.6759, 0.9995], ["Ga", 0.3391, 0.174, 0.0015], ["Ga", 0.5014, 0.5046, 0.9985], ["Ga", 0.6707, 0.8386, 0.0063], ["Ga", 0.5011, 0.0019, 0.9971], ["Ga", 0.672, 0.3374, 0.9951], ["Ga", 0.8379, 0.6724, 0.0006], ["Ga", 0.8419, 0.1717, 0.9993], ["N", 0.1768, 0.6767, 0.0138], ["N", 0.3415, 0.0066, 0.0142], ["N", 0.1696, 0.1682, 0.0155], ["N", 0.3374, 0.5057, 0.0141], ["N", 0.5066, 0.842, 0.0146], ["N", 0.5091, 0.3415, 0.013], ["N", 0.6686, 0.6695, 0.0131], ["N", 0.8417, 0.0028, 0.0135], ["N", 0.6709, 0.1689, 0.0106], ["N", 0.8339, 0.5022, 0.0127], ["N", 0.0059, 0.8386, 0.0146], ["N", 0.0024, 0.3454, 0.0134], ["Ga", 0.1677, 0.6675, 0.055], ["Ga", 0.3348, 0.0009, 0.0552], ["Ga", 0.167, 0.1658, 0.0558], ["Ga", 0.3348, 0.5014, 0.0551], ["Ga", 0.4991, 0.8348, 0.0557], ["Ga", 0.5022, 0.3347, 0.0542], ["Ga", 0.6665, 0.6651, 0.0554], ["Ga", 0.8365, 0.0019, 0.0553], ["Ga", 0.6665, 0.1672, 0.0533], ["Ga", 0.8326, 0.4988, 0.0541], ["Ga", 0.0009, 0.8347, 0.0553], ["Ga", 0.9996, 0.3357, 0.0549], ["N", 0.0, 0.5, 0.0686], ["N", 0.1667, 0.8333, 0.0686], ["N", 0.0, 0.0, 0.0686], ["N", 0.1667, 0.3333, 0.0686], ["N", 0.3333, 0.6667, 0.0686], ["N", 0.3333, 0.1667, 0.0686], ["N", 0.5, 0.5, 0.0686], ["N", 0.6667, 0.8333, 0.0686], ["N", 0.5, 0.0, 0.0686], ["N", 0.6667, 0.3333, 0.0686], ["N", 0.8333, 0.6667, 0.0686], ["N", 0.8333, 0.1667, 0.0686], ["Ga", 0.0, 0.5, 0.1101], ["Ga", 0.1667, 0.8333, 0.1101], ["Ga", 0.0, 0.0, 0.1101], ["Ga", 0.1667, 0.3333, 0.1101], ["Ga", 0.3333, 0.6667, 0.1101], ["Ga", 0.3333, 0.1667, 0.1101], ["Ga", 0.5, 0.5, 0.1101], ["Ga", 0.6667, 0.8333, 0.1101], ["Ga", 0.5, 0.0, 0.1101], ["Ga", 0.6667, 0.3333, 0.1101], ["Ga", 0.8333, 0.6667, 0.1101], ["Ga", 0.8333, 0.1667, 0.1101], ["N", 0.1667, 0.6667, 0.1237], ["N", 0.3333, 1.0, 0.1237], ["N", 0.1667, 0.1667, 0.1237], ["N", 0.3333, 0.5, 0.1237], ["N", 0.5, 0.8333, 0.1237], ["N", 0.5, 0.3333, 0.1237], ["N", 0.6667, 0.6667, 0.1237], ["N", 0.8333, 1.0, 0.1237], ["N", 0.6667, 0.1667, 0.1237], ["N", 0.8333, 0.5, 0.1237], ["N", 0.0, 0.8333, 0.1237], ["N", 1.0, 0.3333, 0.1237], ["Ga", 0.1667, 0.6667, 0.1652], ["Ga", 0.3333, 1.0, 0.1652], ["Ga", 0.1667, 0.1667, 0.1652], ["Ga", 0.3333, 0.5, 0.1652], ["Ga", 0.5, 0.8333, 0.1652], ["Ga", 0.5, 0.3333, 0.1652], ["Ga", 0.6667, 0.6667, 0.1652], ["Ga", 0.8333, 1.0, 0.1652], ["Ga", 0.6667, 0.1667, 0.1652], ["Ga", 0.8333, 0.5, 0.1652], ["Ga", 0.0, 0.8333, 0.1652], ["Ga", 1.0, 0.3333, 0.1652], ["N", 0.0, 0.5, 0.1787], ["N", 0.1667, 0.8333, 0.1787], ["N", 0.0, 0.0, 0.1787], ["N", 0.1667, 0.3333, 0.1787], ["N", 0.3333, 0.6667, 0.1787], ["N", 0.3333, 0.1667, 0.1787], ["N", 0.5, 0.5, 0.1787], ["N", 0.6667, 0.8333, 0.1787], ["N", 0.5, 0.0, 0.1787], ["N", 0.6667, 0.3333, 0.1787], ["N", 0.8333, 0.6667, 0.1787], ["N", 0.8333, 0.1667, 0.1787], ["Ga", 0.0, 0.5, 0.2202], ["Ga", 0.1667, 0.8333, 0.2202], ["Ga", 0.0, 0.0, 0.2202], ["Ga", 0.1667, 0.3333, 0.2202], ["Ga", 0.3333, 0.6667, 0.2202], ["Ga", 0.3333, 0.1667, 0.2202], ["Ga", 0.5, 0.5, 0.2202], ["Ga", 0.6667, 0.8333, 0.2202], ["Ga", 0.5, 0.0, 0.2202], ["Ga", 0.6667, 0.3333, 0.2202], ["Ga", 0.8333, 0.6667, 0.2202], ["Ga", 0.8333, 0.1667, 0.2202], ["N", 0.1667, 0.6667, 0.2338], ["N", 0.3333, 1.0, 0.2338], ["N", 0.1667, 0.1667, 0.2338], ["N", 0.3333, 0.5, 0.2338], ["N", 0.5, 0.8333, 0.2338], ["N", 0.5, 0.3333, 0.2338], ["N", 0.6667, 0.6667, 0.2338], ["N", 0.8333, 1.0, 0.2338], ["N", 0.6667, 0.1667, 0.2338], ["N", 0.8333, 0.5, 0.2338], ["N", 0.0, 0.8333, 0.2338], ["N", 1.0, 0.3333, 0.2338], ["H", 0.3333, 1.0, 0.2554], ["H", 0.1667, 0.1667, 0.2554], ["H", 0.3333, 0.5, 0.2554], ["H", 0.5, 0.8333, 0.2554], ["H", 0.6667, 0.6667, 0.2554], ["H", 0.6667, 0.1667, 0.2554], ["H", 0.8333, 0.5, 0.2554], ["H", 0.0, 0.8333, 0.2554], ["H", 1.0, 0.3333, 0.2554], ["O", 0.8898, 0.664, 0.7126], ["Si", 0.7494, 0.8298, 0.8131], ["O", 0.6141, 0.4562, 0.8654], ["O", 0.616, 0.728, 0.732], ["Si", 0.259, 0.0352, 0.6941], ["O", 0.8682, 0.7144, 0.9631], ["O", 0.5842, 0.5581, 0.7782], ["N", 0.5754, 0.6606, 0.889], ["Si", 0.526, 0.3107, 0.8844], ["N", 0.4635, 0.9814, 0.8192], ["O", 0.7581, 0.4379, 0.6866], ["Si", 0.955, 0.3914, 0.7689], ["O", 0.4129, 0.9211, 0.7352], ["O", 0.7732, 0.9359, 0.8819], ["O", 0.0412, 0.0521, 0.7836], ["Si", 0.03, 0.1756, 0.95], ["O", 0.3801, 0.4996, 0.7447], ["Si", 0.0781, 0.0804, 0.817], ["N", 0.9656, 0.4588, 0.6373], ["O", 0.3485, 0.1079, 0.7231], ["N", 0.3748, 0.046, 0.6695], ["N", 0.2603, 0.9058, 0.866], ["O", 0.6653, 0.6197, 0.6802], ["N", 0.4695, 0.356, 0.9133], ["Si", 0.5506, 0.573, 0.7453], ["Ga", 0.787, 0.4116, 0.8136], ["N", 0.9275, 0.3954, 0.839], ["Si", 0.2861, 0.605, 0.6828], ["N", 0.3472, 0.1683, 0.9618], ["Si", 0.3165, 0.7993, 0.8774], ["O", 0.028, 0.1956, 0.826], ["Ga", 0.3215, 0.8743, 0.6524], ["O", 0.0028, 0.9866, 0.6312], ["O", 0.0224, 0.5928, 0.9626], ["O", 0.7837, 0.8565, 0.7795], ["O", 0.0869, 0.3893, 0.875], ["O", 0.5802, 0.8597, 0.9233], ["Si", 0.6668, 0.6211, 0.8631], ["N", 0.6324, 0.253, 0.8955], ["N", 0.1009, 0.2941, 0.6377], ["O", 0.2363, 0.0397, 0.9135], ["O", 0.8934, 0.2693, 0.6801], ["O", 0.4177, 0.3908, 0.8238], ["O", 0.4664, 0.3607, 0.6768], ["O", 0.2955, 0.6929, 0.6552], ["O", 0.1746, 0.4863, 0.9235], ["O", 0.9105, 0.9243, 0.8289], ["N", 0.8397, 0.7121, 0.8728], ["O", 0.8668, 0.2542, 0.7912], ["Si", 0.7328, 0.5546, 0.7034], ["Ga", 0.5447, 0.1337, 0.7956], ["N", 0.2487, 0.0984, 0.8176], ["O", 0.4125, 0.5705, 0.6831], ["Ga", 0.7753, 0.2859, 0.7041], ["O", 0.2349, 0.6496, 0.8602], ["O", 0.1536, 0.8629, 0.6987], ["Ga", 0.0589, 0.336, 0.7227], ["N", 0.4749, 0.4744, 0.9582], ["Si", 0.616, 0.832, 0.8918], ["Si", 0.5915, 0.9755, 0.8374], ["Si", 0.0425, 0.6949, 0.7817], ["O", 0.1504, 0.7605, 0.8077], ["O", 0.8876, 0.1585, 0.963], ["Ga", 0.1429, 0.1553, 0.6502], ["Si", 0.0074, 0.7211, 0.9505], ["Si", 0.9083, 0.6405, 0.8944], ["Ga", 0.7762, 0.2469, 0.8759], ["O", 0.689, 0.8386, 0.6327], ["O", 0.5004, 0.9401, 0.6314], ["O", 0.836, 0.6621, 0.635], ["O", 0.1569, 0.8722, 0.9613], ["Si", 0.4821, 0.3164, 0.9474], ["Si", 0.502, 0.5122, 0.6666], ["Si", 0.4324, 0.8218, 0.9398], ["Si", 0.2013, 0.0362, 0.9467], ["N", 0.6467, 0.3313, 0.9547], ["O", 0.0187, 0.7531, 0.917], ["Ga", 0.4657, 0.2255, 0.6545], ["N", 0.1197, 0.4225, 0.7597], ["O", 0.3146, 0.2027, 0.6306], ["Si", 0.07, 0.5139, 0.8605], ["Ga", 0.5458, 0.5455, 0.92], ["N", 0.588, 0.2907, 0.8171], ["Ga", 0.8162, 0.4828, 0.6479], ["N", 0.0543, 0.0396, 0.9582], ["O", 0.5103, 0.8701, 0.8684], ["O", 0.3637, 0.5521, 0.799], ["N", 0.7474, 0.1293, 0.8444], ["N", 0.9975, 0.9191, 0.7345], ["Si", 0.4112, 0.2432, 0.8298], ["Si", 0.2831, 0.7658, 0.7393], ["Si", 0.9983, 0.0262, 0.7067], ["O", 0.6213, 0.4923, 0.7287], ["Si", 0.9429, 0.9031, 0.7685], ["O", 0.3313, 0.7953, 0.9115], ["O", 0.9824, 0.15, 0.7213], ["O", 0.0982, 0.0331, 0.8684], ["Si", 0.2918, 0.5372, 0.7679], ["N", 0.8609, 0.9105, 0.6858], ["N", 0.6451, 0.6622, 0.8284], ["N", 0.1491, 0.0977, 0.6869], ["O", 0.6407, 0.3333, 0.6338], ["O", 0.8917, 0.3452, 0.7357], ["O", 0.5598, 0.1691, 0.7593], ["Si", 0.2455, 0.0436, 0.8788], ["Ga", 0.2992, 0.4941, 0.9489], ["Si", 0.901, 0.2343, 0.8253], ["O", 0.6019, 0.9048, 0.6786], ["O", 0.2787, 0.6813, 0.7109], ["O", 0.7667, 0.103, 0.6339], ["O", 0.3235, 0.6962, 0.7648], ["N", 0.3781, 0.679, 0.9609], ["N", 0.8777, 0.326, 0.9117], ["Ga", 0.8595, 0.837, 0.6506], ["O", 0.0459, 0.2124, 0.9167], ["Ga", 0.9149, 0.9051, 0.87], ["O", 0.1363, 0.449, 0.6856], ["Si", 0.0379, 0.794, 0.7239], ["Si", 0.4821, 0.0886, 0.7307], ["Ga", 0.2697, 0.927, 0.825], ["Si", 0.0443, 0.3564, 0.9084], ["Si", 0.6463, 0.955, 0.6463], ["O", 0.1633, 0.3214, 0.9655], ["O", 0.4633, 0.9532, 0.9597], ["O", 0.6497, 0.8936, 0.8188], ["Si", 0.7433, 0.3541, 0.9228], ["Si", 0.0161, 0.3609, 0.6572], ["O", 0.1664, 0.83, 0.6324], ["N", 0.9268, 0.5155, 0.7842], ["O", 0.9941, 0.584, 0.8772], ["O", 0.79, 0.5202, 0.9148], ["Ga", 0.6804, 0.8225, 0.6996], ["O", 0.9484, 0.7703, 0.7818], ["O", 0.6024, 0.1491, 0.7068], ["N", 0.3868, 0.1967, 0.8651], ["N", 0.1203, 0.7423, 0.7481], ["Si", 0.5004, 0.5396, 0.8078], ["O", 0.5011, 0.5335, 0.6333]]}, "definitions": "The barrier for holes is the channel's valence edge less the insulator's, and that for electrons is the insulator's conduction edge less the channel's. By our own rule, the glass's valence edge passes over one filled level for every 20 anions, which in oxides usually puts it 0.2 to 0.7 eV under the highest, and with nitrogen can put it further. Its conduction edge passes over up to as many empty levels that are spread over fewer than ten atoms.", "run_times": ["r²SCAN and HSE06 on the channel's crystal (4 atoms): 11 s on 16 vCPUs (Intel Xeon).", "melt, quench and vibrations of the glass with PET-MAD, 6 runs (123 atoms): 2,145 to 3,449 s each on 4 vCPUs (AMD EPYC).", "r²SCAN relaxation of the glass in the DFT code, 6 runs (123 atoms): 153 to 529 s each on 16 vCPUs (AMD EPYC, Intel Xeon).", "levels of the glass in the DFT code, once with HSE06 and twice with dielectric-dependent PBE0, 6 runs (123 atoms): 252 to 461 s each on 16 vCPUs (AMD EPYC, Intel Xeon).", "melt and quench of the insulator on the channel with PET-MAD, 10 runs (306 atoms): 658 to 2,105 s each on 16 vCPUs (AMD EPYC, Intel Xeon).", "r²SCAN relaxation of the stack in the DFT code, 10 runs (396 atoms): 363 to 963 s each on 16 vCPUs (AMD EPYC, Intel Xeon)."]}